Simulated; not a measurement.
{"formula": "Ba2Pt3AgGe4", "space_group": "P-4m2", "property": "relaxed structure and formation energy", "method": {"name": "r²SCAN", "program": "our DFT code", "known_error": "On alloys and other crystals with few anions or none in our tests, it missed measured formation enthalpies by 0.05 eV per atom and volumes by 1.5% on average. Its competing phases and elements may have used any of our builds. Put on one zero, their energies agreed within 0.13 meV per atom in nine of ten, but about one magnetic run in fifty ended in another state."}, "notes": ["A learned potential took the relaxation's first steps, and DFT finished it. No distortion of lower symmetry was looked for, except any that an order of spins or orbitals brings, so the crystal may be unstable against one.", "The values with spin–orbit coupling rest on a further run, with no atom moved. All the others leave it out. In our tests on six compounds, our DFT code and VASP differed by 0.01 eV per atom on average in the coupling's effect on the formation energy.", "The hull is built from a list of measured and predicted phases of these elements, in the same method. Most of those were relaxed by a learned potential and then loosely by DFT, which in a few left the potential's cell as it was.", "In our tests the cohesive energies of 22 transition metals missed by 0.4 eV per atom on average, and a compound carries its elements' errors in proportion.", "The states at the Fermi level are averaged over about 0.1 eV.", "A label such as Pt1 counts that element's sites, in the structure's order.", "The formation energy is relative to bcc Ba, fcc Pt, fcc Ag and diamond Ge.", "Our list of phases has no other structure of this formula, so none was compared."], "structure": {"cell": {"a": 4.563, "c": 10.211}, "sites": [["Ba", "2g", 0, 0.5, 0.2539], ["Pt", "1a", 0, 0, 0], ["Pt", "2g", 0, 0.5, 0.6161], ["Ag", "1b", 0.5, 0.5, 0], ["Ge", "1c", 0.5, 0.5, 0.5], ["Ge", "1d", 0, 0, 0.5], ["Ge", "2g", 0, 0.5, 0.8707]], "relaxed_in": "r²SCAN", "before_relaxation": {"source": "a calculated one from the Alexandria database", "space_group": "P-4m2", "cell": {"a": 4.585, "c": 10.358}, "sites": [["Ba", "2g", 0, 0.5, 0.254], ["Pt", "1a", 0, 0, 0], ["Pt", "2g", 0, 0.5, 0.6184], ["Ag", "1b", 0.5, 0.5, 0], ["Ge", "1c", 0.5, 0.5, 0.5], ["Ge", "1d", 0, 0, 0.5], ["Ge", "2g", 0, 0.5, 0.8704]]}}, "values": {"formation_energy_eV_per_atom": -0.688, "energy_above_hull_meV_per_atom": 60, "cohesive_energy_eV_per_atom": 4.64, "band_gap_eV": 0.0, "states_at_fermi_level_per_eV_per_atom": 0.5, "unenhanced_sommerfeld_coefficient_mJ_per_K2_per_mol_of_atoms": 1.17, "density_g_per_cm3": 9.83, "volume_Å3_per_atom": 21.26, "magnetic_order": "none", "formation_energy_with_spin_orbit_eV_per_atom": -0.674, "band_gap_with_spin_orbit_eV": 0.0, "states_at_fermi_level_with_spin_orbit_per_eV_per_atom": 0.5, "dimensions_of_bonding": 3, "is_polar": false, "nearest_neighbours_Å": {"Pt–Ge": 2.57, "Ag–Ge": 2.64, "Ba–Ge": 3.39}, "neighbours": {"Ba": "8 Ge (4 at 3.39 and 4 at 3.47 Å), 7 Pt (2 at 3.45, 4 at 3.49 and 1 at 3.70 Å) and 2 Ag at 3.45 Å [1 more Ge at 3.91 Å]", "Pt1": "4 Ge at 2.64 Å, 4 Ag at 3.23 Å and 4 Ba at 3.45 Å", "Pt2": "5 Ge (4 at 2.57 and 1 at 2.60 Å) and 5 Ba (4 at 3.49 and 1 at 3.70 Å)", "Ag": "4 Ge at 2.64 Å, 4 Pt at 3.23 Å and 4 Ba at 3.45 Å", "Ge1 and Ge2": "4 Pt at 2.57 Å, 4 Ge at 3.23 Å and 4 Ba at 3.39 Å", "Ge3": "3 Pt (1 at 2.60 and 2 at 2.64 Å), 2 Ag at 2.64 Å and 4 Ba at 3.47 Å [1 more Ba at 3.91 Å]"}, "lowest_mixture_of_other_formulas": [{"formula": "BaPt2Ge2", "space_group": "C2/c", "share_of_atoms": 0.5, "formation_energy_eV_per_atom": -0.85, "structure_is_from": "OQMD"}, {"formula": "BaPtGe3", "space_group": "I4mm", "share_of_atoms": 0.25, "formation_energy_eV_per_atom": -0.676, "structure_is_from": "the Materials Project"}, {"formula": "BaPtGe", "space_group": "P2_13", "share_of_atoms": 0.15, "formation_energy_eV_per_atom": -1.021, "structure_is_from": "the Materials Project"}, {"formula": "Ag", "share_of_atoms": 0.1}], "energy_above_that_mixture_meV_per_atom": 60}, "notes_on_the_results": {"notes": ["No lower state came from starting with parallel spins."]}, "run_times": {"relaxation_and_ground_state": ["The learned potential PET-MAD, first guess at the structure, which DFT may not use (10 atoms): 10 s on 4 vCPUs (AMD EPYC).", "Our DFT code, r²SCAN single point, 5 runs (10 atoms): from 14 s (144 k-points, spin-polarised, light settings) to 33 s (432 k-points) on 4 vCPUs (AMD EPYC), summing to 1.8 min.", "Our DFT code, r²SCAN relaxation, 2 runs (10 atoms): 12 s (192 k-points, 5 steps) and 16 s (432 k-points, 4 steps) on 16 vCPUs (AMD EPYC).", "Our DFT code, r²SCAN single point with band energies (10 atoms, 216 k-points, bands at 121 k-points): 17 s on 16 vCPUs (AMD EPYC).", "Our DFT code, r²SCAN single point with density of states (10 atoms, 147 k-points, 1,176-point k-mesh for the density of states): 22 s on 16 vCPUs (AMD EPYC).", "Our DFT code, r²SCAN+SOC single point with density of states (10 atoms, 147 k-points, 1,176-point k-mesh for the density of states): 45 s on 16 vCPUs (AMD EPYC).", "Together these used 38 vCPU-minutes."]}}